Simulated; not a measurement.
{"formula": "K2Cr3Cl2F6", "space_group": "P2_1/c", "property": "a calculation that gave no result", "of": {"calculation": "magnetocrystalline anisotropy", "settings": {"functional": "r2SCAN", "self-consistent": false}}, "method": {"name": "magnetocrystalline anisotropy, for the crystal as relaxed in r²SCAN+U (U = 1 eV on Cr)", "program": "dft"}, "notes": ["The remaining notes are on the crystal's structure and ground state.", "In our tests on five chlorides and bromides, the gap in r²SCAN with a U was up to 1.5 eV too narrow. We have tested no fluoride, whose gap may be several eV too narrow.", "r²SCAN+U can choose the wrong magnetic order, or give one to a crystal that really has none."], "caution": "The crystal's structure or ground state is in some doubt; see the notes after the results.", "structure": {"cell": {"a": 6.574, "b": 11.192, "c": 7.419, "beta": 122.76}, "sites": [["K", "4e", 0.3013, 0.0491, 0.6405], ["Cr", "2a", 0, 0, 0], ["Cr", "4e", 0.1585, 0.7463, 0.2761], ["Cl", "4e", 0.3374, 0.1701, 0.0333], ["F", "4e", 0.0533, 0.5832, 0.2911], ["F", "4e", 0.1372, 0.6864, 0.0129], ["F", "4e", 0.259, 0.5924, 0.7451]], "relaxed_in": "r²SCAN+U (U = 1 eV on Cr)", "starting_structure": "a measured one from the Crystallography Open Database"}, "ground_state": {"method": "r²SCAN+U", "program": "dft", "energy_above_hull_meV_per_atom": 0, "magnetic_order": "antiferromagnetic"}, "notes_on_the_results": {"notes": ["The anisotropy is not settled, since the spins' response to spin–orbit coupling comes out unstable. An unstable response may be the method's fault, or the calculated collinear order may be no minimum.", "The remaining notes are on the crystal's structure and ground state.", "The lowest calculated mixture of competing phases rests on the fitted energy of Cr, with which that metal's compounds are usually off by 0.1 eV for each of its atoms, and seldom by over 0.3. Alloys and other metal-rich compounds of Cr are left out in r²SCAN+U, and one of them might lower the mixture."]}, "run_times": {"this_calculation": ["r²SCAN single point with force-theorem magnetic anisotropy, stopped by an error, 3 runs (52 atoms, 12 k-points, spin-polarised): 2.6 to 5.5 min each on 16 vCPUs (AMD EPYC), summing to 11 min."]}}